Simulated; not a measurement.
{"formula": "LaOF", "space_group": "F-43m", "property": "spin–orbit splittings at the band edges", "method": {"name": "r²SCAN with spin–orbit coupling", "program": "dft", "known_error": "In our tests on 11 semiconductors with no atom heavier than tellurium, r²SCAN's split-off energies were typically 5% under the measured ones (in Carrier and Wei, arXiv:cond-mat/0403409), while its gaps are usually too narrow, and its spin splittings have had only one test against measurement (Sakano et al., arXiv:1205.3005)."}, "notes": ["The bands, and so the gap, were made self-consistent with spin–orbit coupling, with no atom moved.", "The remaining notes are on the crystal's structure and ground state.", "The gap in r²SCAN is typically 20 to 30% too narrow, by our tests."], "caution": "The crystal's structure or ground state is in some doubt; see the notes after the results.", "structure": {"cell": {"a": 5.744}, "sites": [["La", "4a", 0, 0, 0], ["O", "4c", 0.25, 0.25, 0.25], ["F", "4d", 0.75, 0.75, 0.75]], "relaxed_in": "r²SCAN", "starting_structure": "a calculated one from the Materials Project"}, "values": {"r²SCAN_gap_without_the_coupling_eV": 5.32, "r²SCAN_gap_with_the_coupling_eV": 5.27, "valence_top_at": "X", "conduction_bottom_at": "W", "valence_spin_splitting_meV": 0, "valence_spin_splitting_coefficient_α_eV_Å": "under 0.05", "conduction_spin_splitting_meV": 17}, "ground_state": {"method": "r²SCAN", "program": "dft", "energy_above_hull_meV_per_atom": 49, "magnetic_order": "none"}, "notes_on_the_results": {"notes": ["Without the coupling, neither edge is a threefold level that lies clear of the other bands, so no split-off energy is given.", "Spins at the valence edge: the band's two branches lie within 1 meV of each other. Near X they have no splitting that is linear in k, or one with a coefficient under 0.05 eV Å. The fit gives about 0.010, which is too small to be resolved here.", "Spins at the conduction edge: the band's two branches lie 17 meV apart. The edge is a valley away from the k-points at which time reversal makes them meet, so it has no linear coefficient.", "The remaining notes are on the crystal's structure and ground state.", "The crystal lies 49 meV per atom above another structure of this formula, one from the Materials Project in space group P4/nmm."]}, "run_times": {"this_property": ["r²SCAN+SOC single point with band energies (3 atoms, 6×6×6 k-mesh, with a search for the band edges over many further k-points): 12 s on 4 vCPUs (Intel Xeon)."]}}